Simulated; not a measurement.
{"formula": "V4Fe3Ru", "space_group": "P4/mmm", "property": "magnetic ground state among collinear orders", "method": {"name": "r²SCAN", "program": "dft", "known_error": "On metals of V to Ni other than oxides and halides in our tests, it told rightly whether a magnet has a net moment or is an antiferromagnet in 82 of 96, made strong magnets' net moments 14% too large on average, and gave moments to 13 of 22 that have no magnetic order. Its competing phases and elements may have used any of our builds. Put on one zero, their energies agreed within 0.13 meV per atom in nine of ten, but about one magnetic run in fifty ended in another state."}, "notes": ["The moments are spins alone, and a site's is that within a sphere whose radius is about 0.4 of its atom's shortest bond.", "A label such as Fe1 counts that element's sites, in the structure's order.", "The polarisation is averaged over about 0.1 eV.", "Moments that are too large can reverse the polarisation's sign, as they do in iron.", "r²SCAN puts the magnetic metals Cr, Fe and Co too low in energy beside many of their compounds, so one that has been made can seem unstable, most of all where that element is among its competing phases.", "In our tests r²SCAN made most magnetic metals' net moments too large, a few by over half. A weak moment can be several times too large, and even a large one may not be real."], "caution": "Some of these results are doubtful; see the notes after them.", "structure": {"cell": {"a": 4.154, "c": 5.868}, "sites": [["V", "4i", 0, 0.5, 0.2461], ["Fe", "1a", 0, 0, 0], ["Fe", "1b", 0, 0, 0.5], ["Fe", "1c", 0.5, 0.5, 0], ["Ru", "1d", 0.5, 0.5, 0.5]], "relaxed_in": "r²SCAN", "starting_structure": "a calculated one from the Alexandria database"}, "values": {"magnetic_order": "ferrimagnetic", "kind_of_order_is_decided_in_this_method": true, "net_moment_μB_per_formula_unit": 3.25, "magnetisation_T": 0.37, "site_moments_μB": {"V": -0.79, "Fe1": 2.35, "Fe2": 2.42, "Fe3": 2.26, "Ru": 0.33}, "spin_polarisation_at_fermi_level_percent": 41, "list_of_orders": [{"order": "parallel spins on Fe1, Fe2 and Fe3 with V opposed", "energy_meV_per_magnetic_atom": 0}, {"order": "spins opposed in all of the Fe1–Fe2 pairs at 2.93 Å and none of the Fe1–Fe3 pairs at 2.94 Å", "energy_meV_per_magnetic_atom": 38}, {"order": "spins opposed in none of the Fe1–Fe2 pairs at 2.93 Å and all of the Fe1–Fe3 pairs at 2.94 Å", "energy_meV_per_magnetic_atom": 40}]}, "ground_state": {"method": "r²SCAN", "program": "dft", "energy_above_hull_meV_per_atom": 117}, "notes_on_the_results": {"notes": ["By their coarse meshes of k-points, the list's energies can be several meV off.", "Spins are opposed in all of the Fe1–V pairs at 2.53 Å and in all of the Fe3–V pairs at 2.53 Å.", "This is the lowest state found from 22 collinear starts. The list's distances and energies, per V or Fe atom, are from rougher runs with fewer k-points, on the structure relaxed from parallel spins. With the two compared states relaxed and with the full k-points, the best other state whose large spins aren't parallel lies 33 meV per V or Fe atom higher. The list leaves out further states, from +41 up."]}}